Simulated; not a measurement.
{"formula": "Sr8MgMn6O20", "space_group": "P1", "property": "orbital make-up of the electronic states", "method": {"name": "r²SCAN+U (U = 1.7 eV on Mn), with Löwdin's projections of the states", "program": "our DFT code", "known_error": "In our tests on eleven compounds of Cr to Ni, VASP's U, which acts on other orbitals than our DFT code's, gave the d states 1 to 9 points more of the valence edge, in one made the lowest empty state another band's, and moved the d states' centre up by up to 0.4 eV and the anion's p down by up to 0.6 in the five where those were compared, while another choice of orbitals often changes a share by 10 to 60% of itself."}, "notes": ["Our DFT code projects the states on free atoms' orbitals, made orthogonal by Löwdin's method, and our own script averages over energy, so counts and shares are approximate.", "A shell's centre is the mean energy of the middle 80% of its filled states, over all its element's atoms, and its marks are the means around their 10% and 90% points. Its count includes its share of the bonds, so a formally empty shell has one too.", "What a shell has below the lowest energy that is counted, as in the 2s bands of N, O and F, is left out, so its count can be short.", "Energies are from the valence-band top, and states are counted down to −12 eV. A shell may have gaps between its marks, so its centre is a mean and needn't be a level. Weight in a distant band can pull a mark far out, and the centre too.", "The U lowers the filled states of the shell that it acts on and raises the empty ones, so these figures depend on its size.", "The shares of the highest filled and the lowest empty state are means over any states that are degenerate with them. Those within 0.3 eV can differ, since a flatter band nearby can outweigh that state.", "The rest of the states lies in shells that aren't named, such as most elements' outer s, or in no orbital, as between the atoms. Most metals' empty p shells aren't projected on, so their neighbours' counts and shares take in part of that weight.", "The empty d shell of Sr is projected on for the shares, and not for the counts.", "The d shell of Sr is wide enough to take in part of the neighbours' states, so its weight in the filled states can be too high.", "The remaining notes are on the crystal's structure and ground state.", "In our tests on oxides, the gap in r²SCAN with a U missed measured ones by 0.5 eV on average, and was about as often too wide as too narrow.", "r²SCAN+U can choose the wrong magnetic order, or give one to a crystal that really has none."], "caution": "The crystal's structure or ground state is in some doubt; see the notes after the results.", "values": {"filled_shells": {"Mn 3d": {"electrons_per_atom": 4.9, "centre_eV": -4.63, "lower_mark_eV": -6.5, "upper_mark_eV": -1.8}, "O 2p": {"electrons_per_atom": 5.2, "centre_eV": -3.44, "lower_mark_eV": -5.7, "upper_mark_eV": -1.7}}, "shares_within_0.3_eV_of_the_valence_band_top_percent": {"Mn 3d": 49, "O 2p": 43, "Sr 4d": 3, "the rest": 6}, "shares_within_0.3_eV_of_the_conduction_band_bottom_percent": {"Mn 3d": 49, "O 2p": 42, "Sr 4d": 3, "the rest": 6}, "shares_of_the_highest_filled_state_percent": {"Mn 3d": 49, "O 2p": 42, "Sr 4d": 2, "the rest": 7}, "shares_of_the_lowest_empty_state_percent": {"Mn 3d": 48, "O 2p": 43, "Sr 4d": 2, "the rest": 6}}, "structure": {"cell": {"a": 5.627, "b": 6.69, "c": 13.313, "alpha": 88.17, "beta": 86.33, "gamma": 65.86}, "sites": [["Sr", "1a", 0, 0, 0], ["Sr", "1a", 0.0004, 0.8878, 0.2575], ["Sr", "1a", 0.2831, 0.4265, 0.0187], ["Sr", "1a", 0.3245, 0.4501, 0.5883], ["Sr", "1a", 0.5232, 0.0056, 0.7919], ["Sr", "1a", 0.6397, 0.8627, 0.5429], ["Sr", "1a", 0.7542, 0.4512, 0.2104], ["Sr", "1a", 0.8096, 0.4296, 0.7796], ["Mg", "1a", 0.4045, 0.6841, 0.3942], ["Mn", "1a", 0.0757, 0.9587, 0.6471], ["Mn", "1a", 0.1758, 0.6961, 0.7983], ["Mn", "1a", 0.3742, 0.2023, 0.3055], ["Mn", "1a", 0.4955, 0.9493, 0.1398], ["Mn", "1a", 0.6559, 0.6907, 0.9891], ["Mn", "1a", 0.8929, 0.207, 0.478], ["O", "1a", 0.0089, 0.024, 0.7867], ["O", "1a", 0.0571, 0.2188, 0.3564], ["O", "1a", 0.1303, 0.8743, 0.4993], ["O", "1a", 0.163, 0.1604, 0.1575], ["O", "1a", 0.2202, 0.1502, 0.6206], ["O", "1a", 0.2952, 0.5019, 0.3114], ["O", "1a", 0.3302, 0.3968, 0.7944], ["O", "1a", 0.3948, 0.7159, 0.891], ["O", "1a", 0.3911, 0.7276, 0.1026], ["O", "1a", 0.401, 0.7327, 0.6869], ["O", "1a", 0.4854, 0.8689, 0.284], ["O", "1a", 0.5085, 0.0173, 0.9993], ["O", "1a", 0.6081, 0.1617, 0.1862], ["O", "1a", 0.6095, 0.1276, 0.4027], ["O", "1a", 0.6818, 0.5113, 0.4788], ["O", "1a", 0.7512, 0.1632, 0.6112], ["O", "1a", 0.7923, 0.3908, 0.9882], ["O", "1a", 0.8551, 0.7379, 0.116], ["O", "1a", 0.9147, 0.7063, 0.8933], ["O", "1a", 0.9394, 0.7321, 0.6833]], "relaxed_in": "r²SCAN+U (U = 1.7 eV on Mn)", "starting_structure": "a calculated one from the Materials Project"}, "ground_state": {"method": "r²SCAN+U", "program": "our DFT code", "energy_above_hull_meV_per_atom": 87, "magnetic_order": "antiferromagnetic", "kind_of_order_is_decided_in_this_method": false}, "notes_on_the_results": {"notes": ["The remaining notes are on the crystal's structure and ground state.", "Started from a learned potential's guess instead, DFT relaxes the crystal into another form, with space group P1 and 13.02 Å³ per atom, which is 9 meV per atom lower, and which the energy above the hull doesn't count.", "The magnetic order is undecided, since the lowest states are too close to rank with confidence.", "The electrons with a U may settle in several states, and this is the lowest that a search found in this cell."]}, "run_times": {"this_property": ["Our DFT code, r²SCAN+U single point with density of states, 2 runs (70 atoms, 90 k-points, 297-point k-mesh for the density of states, spin-polarised): 36 to 40 min each on 32 vCPUs (Intel Xeon).", "Of these, the runs added for the analysis of the shells (methods run: r²SCAN+U) used 19 vCPU-hours.", "Of these, the runs added for the analysis of the band edges (methods run: r²SCAN+U) used 22 vCPU-hours.", "A calculation may also rest on runs that weren't added for it."]}}